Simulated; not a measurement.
{"formula": "CePO4", "space_group": "P2_1/c", "property": "magnetic ground state among collinear orders", "method": {"name": "r²SCAN+U (U = 1 eV on Ce)", "program": "dft", "known_error": "On oxides and halides of Ce and uranium we have tested it on only two measured magnets, which are too few to give its error."}, "notes": ["The moments are spins alone, and a site's is that within a sphere whose radius is about 0.4 of its atom's shortest bond.", "The electrons with a U may settle in several states, and this is the lowest that a search found in this cell. The moment on Ce is the spin alone, without the orbital moment, which opposes the spin and is usually larger.", "In our tests on UO₂, CeO₂ and CeF₃, the gap in r²SCAN+U was about 1 to 3 eV too narrow (against the measured gaps in Chen and Kaltsoyannis, J. Phys. Chem. C 126, 11426, 2022; Lukens et al., Chemical Science, 2023; and Itoh et al., Journal of Luminescence, 2009)."], "caution": "Some of these results are doubtful; see the notes after them.", "values": {"magnetic_order": "ferromagnetic", "kind_of_order_is_decided_in_this_method": false, "net_moment_μB_per_formula_unit": 1.0, "magnetisation_T": 0.15, "site_moments_μB": {"Ce": 0.95}, "list_of_orders": [{"order": "spins opposed in none of the Ce–Ce pairs at 4.10 Å, none at 4.15 Å, all at 4.31 Å, all at 4.41 Å and none at 5.38 Å", "energy_meV_per_magnetic_atom": -0.1}, {"order": "spins opposed in none of the Ce–Ce pairs at 4.10 Å, all at 4.15 Å, none at 4.31 Å, none at 4.41 Å and all at 5.38 Å", "energy_meV_per_magnetic_atom": 0.0}, {"order": "parallel spins", "energy_meV_per_magnetic_atom": 0}, {"order": "spins opposed in all of the Ce–Ce pairs at 4.10 Å, none at 4.15 Å, none at 4.31 Å, all at 4.41 Å and all at 5.38 Å", "energy_meV_per_magnetic_atom": 0.0}]}, "structure": {"cell": {"a": 6.478, "b": 7.049, "c": 8.223, "beta": 126.26}, "sites": [["Ce", "4e", 0.1841, 0.1594, 0.2846], ["P", "4e", 0.3069, 0.6632, 0.1946], ["O", "4e", 0.1158, 0.6691, 0.6174], ["O", "4e", 0.1926, 0.5065, 0.2495], ["O", "4e", 0.3318, 0.6058, 0.0261], ["O", "4e", 0.4186, 0.2141, 0.1284]], "relaxed_in": "r²SCAN+U (U = 1 eV on Ce)", "starting_structure": "a measured one from the Crystallography Open Database"}, "ground_state": {"method": "r²SCAN+U", "program": "dft", "energy_above_hull_meV_per_atom": 0}, "notes_on_the_results": {"notes": ["By their coarse meshes of k-points, the list's energies can be several meV off.", "The lowest orders that were compared lie within 1 meV per magnetic atom of each other, so in this method the crystal would order only below about 10 K, if at all, unless other pairs of spins couple more strongly.", "One compound that might be among its lowest competing phases, Ce₁₆O₂₇ (from the Materials Project, space group P1, with 86 atoms in its primitive cell), went uncalculated, so the energy above the hull may be too low.", "The magnetic order is undecided, since the lowest states are too close to rank with confidence. One of them has opposed spins and no net moment, and the values are for another.", "This is the lowest state found from 14 collinear starts. The list's distances and energies, per Ce, are from rougher runs with fewer k-points, on the structure relaxed from parallel spins. The differences below zero are too small for those runs to tell, and weren't followed up. The gap depends on the order: in r²SCAN+U and on the same k-points, another state, with opposed spins and no net moment, has a gap that is 0.07 eV wider. The list leaves out further states, from 0.0 up."]}}